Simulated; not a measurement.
{"formula": "Sr2Pt3CuZn4", "space_group": "P-4m2", "property": "plasma frequency and Fermi velocity", "method": {"name": "r²SCAN", "program": "The DFT code and BoltzTraP2 26.3.1", "known_error": "In our tests on 28 metals, its plasma frequencies missed the measured ones by 13% in the median and were mostly too high, most of all in the magnets Fe and FeSn, at 1.7 and 2.6 times the measured."}, "notes": ["BoltzTraP2 interpolated the bands from 115 irreducible k-points. The sums over the Fermi surface are at 300 K, without spin–orbit coupling. The plasma frequency is Drude's, unscreened. All electrons are taken to have one mean free path λ, which isn't calculated. Correlations that make electrons heavier are left out."], "values": {"plasma_frequency_eV": 4.18, "rms_fermi_velocity_1e5_m_per_s": 6.09, "resistivity_times_mean_free_path_1e-16_ohm_m2": 18.8, "lowest_plasma_frequency_eV": 3.47, "highest_plasma_frequency_eV": 4.5, "resistivity_times_mean_free_path_along_best_axis_1e-16_ohm_m2": 16.3, "resistivity_times_mean_free_path_along_worst_axis_1e-16_ohm_m2": 27.2}, "structure": {"cell": {"a": 4.288, "c": 10.49}, "sites": [["Sr", "2g", 0, 0.5, 0.248], ["Pt", "1a", 0, 0, 0], ["Pt", "2g", 0, 0.5, 0.6342], ["Cu", "1b", 0.5, 0.5, 0], ["Zn", "1c", 0.5, 0.5, 0.5], ["Zn", "1d", 0, 0, 0.5], ["Zn", "2g", 0, 0.5, 0.8752]], "relaxed_in": "r²SCAN", "starting_structure": "a calculated one from the Alexandria database"}, "ground_state": {"method": "r²SCAN", "program": "dft", "energy_above_hull_meV_per_atom": 25, "magnetic_order": "none"}, "notes_on_the_results": {"notes": ["The plasma frequency is 4.50 eV in the ab plane and 3.47 along c, with a root mean square of 4.18. On their own k-mesh, these sums have 0.35 states per eV and atom at the Fermi level.", "The resistivity times λ is 16.3 × 10⁻¹⁶ Ω m² in the ab plane and 27.2 along c, with a harmonic mean of 18.8."]}, "run_times": {"this_property": ["r²SCAN single point with band energies (10 atoms, 256 k-points, bands at 50 k-points): 25 s on 4 vCPUs (AMD EPYC).", "r²SCAN single point with band energies, 2 runs (10 atoms, 256 k-points): 16 s (bands at 115 k-points) and 37 s (bands at 320 k-points) on 16 vCPUs.", "BoltzTraP2, band interpolation and Boltzmann transport, 2 runs (10 atoms, 9 bands): 7 s (50 irreducible k-points) and 10 s (115 irreducible k-points) on 4 vCPUs (AMD EPYC).", "Together these used 17 vCPU-minutes."]}}